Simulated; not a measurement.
{"formula": "LiSi2N3", "space_group": "Cmc2_1", "property": "point defect", "of": {"defect": "P on Si's site"}, "method": {"name": "DD-RSH-CAM supercell at one k-point, with the atoms held where r²SCAN left them after a search in PBEsol, and corrected for its size", "program": "VASP 6.6.1, with our DFT code for the band gap and the permittivities, and pydefect 0.10.1 for the correction", "known_error": "Seventeen donors' levels were 0.19 eV from measured ones on average, but the six deeper than 0.1 eV were 0.4 off and the worst 1.7."}, "notes": ["Charges from +1 to −3 were calculated, in a supercell of 96 atoms whose images lie 10.6 Å apart. There, at one mean-value k-point, away from Γ, VASP relaxed 20 defect structures with PBEsol, and then, with r²SCAN, the best at each charge that the defect held. A relaxation stops, often at its first step in the second functional, once it is predicted to gain under 4 meV more in the first or 8 meV in the second, and that gain is counted. One that runs out of steps may have up to 50 meV left. The size correction (after Kumagai and Oba) uses a static permittivity of 7.7 to 9.5 by axis.", "Only the nearest neighbours are listed, so longer bonds may be left out.", "The remaining notes are on the crystal's structure and ground state.", "The gap in r²SCAN is typically 20 to 30% too narrow, by our tests."], "values": {"host_band_gap_eV": 7.66, "stable_charges": [1, -1, -3], "transition_levels": [{"charges": "+1/-1", "above_valence_band_eV": 5.39, "below_conduction_band_eV": 2.27}, {"charges": "-1/-3", "above_valence_band_eV": 6.33, "below_conduction_band_eV": 1.33}]}, "structure": {"cell": {"a": 9.206, "b": 5.286, "c": 4.778}, "sites": [["Li", "4a", 0, 0.159, 0], ["Si", "8b", 0.1658, 0.3366, 0.4875], ["N", "4a", 0, 0.2255, 0.5666], ["N", "8b", 0.1981, 0.3606, 0.126]], "relaxed_in": "r²SCAN", "starting_structure": "a calculated one from the Materials Project"}, "ground_state": {"method": "r²SCAN", "program": "our DFT code", "energy_above_hull_meV_per_atom": 0, "magnetic_order": "none"}, "notes_on_the_results": {"notes": ["VASP then ran DD-RSH-CAM on five of the defect's structures and on the perfect cell, with the atoms held. Those are the states that were stable in r²SCAN or might become so, and the hybrid hasn't tested any other charge. The valence-band top is the perfect cell's highest level, moved by r²SCAN's step from its k-point to the true top, and the gap of 7.7 eV is DD-RSH-CAM's by our DFT code. DD-RSH-CAM's share of exact exchange falls from 100% at short range to 25% at long range, which is the inverse of the crystal's electronic permittivity, and is half way between at 0.3 Å.", "As the Fermi level rises through the gap, the defect's charge goes from +1 to −1, then −3. (+1/−1) lies 5.39 eV above the valence-band top and 2.27 eV below the conduction-band bottom. It takes more than one electron at once (negative U), and there the charge 0 lies 0.69 eV higher. (−1/−3) lies 6.33 eV above the valence-band top and 1.33 eV below the conduction-band bottom. It takes more than one electron at once (negative U), and there the charge −2 lies 0.12 eV higher.", "Counting from the valence-band top, the study from r²SCAN's energies, in HSE06's gap of 6.5 eV, has (+1/−1) at 4.70 eV; (−1/−3) at 5.58 eV. That puts (+1/−1) 1.81 eV and (−1/−3) 0.93 eV below HSE06's conduction-band bottom.", "At a charge of +1, it has 4 N at 1.60 to 1.68 Å, where Si had 4 N at 1.68 to 1.76 Å. At a charge of −1, it has 3 N at 1.67 to 1.75 Å, where Si had 4 N at 1.68 to 1.76 Å (of which 1 N is now 2.70 Å away), and one N atom has moved 1.0 Å away from the defect's site. At a charge of −3, it has 2 N at 1.74 Å, where Si had 4 N at 1.68 to 1.76 Å (of which 2 N are now 2.66 to 2.83 Å away), and lies 0.9 Å off the site, and one N atom has moved 1.0 Å away from the defect's site."]}, "run_times": {"this_property": ["Our DFT code, r²SCAN DFPT permittivity and Born charges with their ground state (12 atoms, 96 k-points, further k-points of its own for the field's response): 16 s on 4 vCPUs (Intel Xeon 6975P-C).", "Our DFT code, RPA@r²SCAN dielectric matrix at one q-point with its ground state (12 atoms, 6 k-points, 1,043 empty bands, 150 eV screening cutoff): 21 s on 16 vCPUs (Intel Xeon).", "Our DFT code, DD-RSH-CAM single point (12 atoms, 48 k-points): 19 s on 16 vCPUs (Intel Xeon).", "Our DFT code, DD-RSH-CAM's screened stand-in single point with band energies (12 atoms, 48 k-points, bands at 6 k-points): 48 s on 16 vCPUs (Intel Xeon).", "Our DFT code, r²SCAN single point (12 atoms, 96 k-points): 4 s on 4 vCPUs (Intel Xeon 6975P-C).", "Our DFT code, HSE06 single point with band energies (12 atoms, 48 k-points, bands at 6 k-points): 32 s on 16 vCPUs (AMD EPYC).", "Our DFT code, r²SCAN single point with band energies (12 atoms, 216 k-points, bands at 4 k-points): 13 s on 4 vCPUs (Intel Xeon).", "Our DFT code, r²SCAN DFPT Γ-point phonons, permittivity and Born charges with their ground state (12 atoms, 96 k-points, further k-points of its own for the field's response): 46 s on 4 vCPUs (Intel Xeon 6975P-C).", "pydefect, finite-size charge corrections, 25 runs: 2 to 3 s each on 4 vCPUs, summing to 62 s.", "Its runs, timed or not, include those on the perfect crystal, and the semilocal search for the defect's structures."]}}